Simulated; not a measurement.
{"formula": "BaSrMgNbO6", "space_group": "F-43m", "property": "plasma frequency and Fermi velocity", "method": {"name": "r²SCAN", "program": "The DFT code and BoltzTraP2 26.3.1", "known_error": "In our tests on 28 metals, its plasma frequencies missed the measured ones by 13% in the median and were mostly too high, most of all in the magnets Fe and FeSn, at 1.7 and 2.6 times the measured."}, "notes": ["BoltzTraP2 interpolated the bands from 72 irreducible k-points. The sums over the Fermi surface are at 300 K, without spin–orbit coupling. The plasma frequency is Drude's, unscreened. All electrons are taken to have one mean free path λ, which isn't calculated. Correlations that make electrons heavier are left out.", "These are the figures of the magnetic order that is given, and can change much with that order.", "The remaining notes are on the crystal's structure and ground state.", "r²SCAN can give a metal moments that are too large, or that the real one lacks, and can choose the wrong order."], "caution": "The crystal's structure or ground state is in some doubt; see the notes after the results.", "values": {"plasma_frequency_eV": 1.8, "rms_fermi_velocity_1e5_m_per_s": 2.09, "resistivity_times_mean_free_path_1e-16_ohm_m2": 32.7, "spin_polarisation_of_current_percent": -100}, "structure": {"cell": {"a": 8.106}, "sites": [["Ba", "4a", 0, 0, 0], ["Sr", "4b", 0.5, 0.5, 0.5], ["Mg", "4c", 0.25, 0.25, 0.25], ["Nb", "4d", 0.75, 0.75, 0.75], ["O", "24g", 0.5054, 0.25, 0.25]], "relaxed_in": "r²SCAN", "starting_structure": "a calculated one from the Alexandria database"}, "ground_state": {"method": "r²SCAN", "program": "dft", "energy_above_hull_meV_per_atom": 94, "magnetic_order": "ferromagnetic"}, "notes_on_the_results": {"notes": ["The mean plasma frequency is 0.03 eV for the majority spin and 1.80 eV for the minority spin, which add in squares. In these sums the two spins have 0.00 and 0.38 states per eV and atom. With one relaxation time, the current's spin polarisation is 100%, in favour of the minority spin.", "The remaining notes are on the crystal's structure and ground state.", "The crystal's carriers and moments are those of holes in its anions' p bands. A functional without exact exchange spreads such holes too far, and so can a hybrid on the same symmetric structure. A real crystal would probably trap them, on single anions or in bonds between two, and not be a magnetic metal."]}, "run_times": {"this_property": ["r²SCAN single point with band energies (10 atoms, 9×9×9 k-mesh, bands at 29 k-points, spin-polarised): 37 s on 4 vCPUs (Intel Xeon).", "r²SCAN single point with band energies, 2 runs (10 atoms, 9×9×9 k-mesh, spin-polarised): 10 s (bands at 72 k-points) and 36 s (bands at 320 k-points) on 16 vCPUs (AMD EPYC).", "BoltzTraP2, band interpolation and Boltzmann transport, 2 runs (10 atoms, 12 bands): 5 s (29 irreducible k-points) and 5 s (72 irreducible k-points) on 4 vCPUs (AMD EPYC).", "Together these used 15 vCPU-minutes."]}}